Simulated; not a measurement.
{"material": "amorphous SiO₂/largely crystalline HfO₂ with an oxide layer of Ca, at 3.6×10¹⁴ cations/cm²", "family": "thinner and thicker dipole layers between amorphous silica and largely crystalline hafnia", "design": {"dopant": "Ca", "codopant": null, "share": 50, "cations": 4}, "added_cations_1e14_per_cm2": {"Ca": 3.63}, "method": "Learned potentials made this structure. NEP89 quenched the two films, and PET-MAD relaxed them, and then, with every mass set to 25 u, melted the middle of the stack at 5000 K, held it at 3200 K for 4.5 ps, cooled it to 1400 K in 9 ps and then to 100 K, and relaxed it. r²SCAN at 500 eV (PAW, Γ point, dipole correction) then relaxed it for up to 12 steps, towards 0.12 eV/Å. Atoms tagged 0 stayed where the potentials put them, and those tagged 2 moved as one body. The undoped stacks' and crystalline oxides' values were calculated beforehand in the DFT code, with the same PAW files. A threshold shift is the vacuum step of a blank, which is the same stack with a layer of HfO₂, less this stack's. The blank's layer has as many cations as this one. What HSE06 adds to the blank is taken from a blank with eight. No cell was tested for whether bonds still join the silica to the hafnia.", "check_against_measurements": "At this dose the method failed its check. With La, Al and Y, mean shifts from the blank were 0.165 V off, where predicting no shift gives 0.166, though the three came out in the measured order. From the stack with no layer, which wasn't the check's zero, they were 0.05 V off. The measured values were interpolated or scaled from other doses, and the other elements and quantities are unchecked at this one. No measured shift was compared for Ca.", "limits": "There is no silicon channel, gate metal or fixed charge, and the layer was put at the interface by hand. The potentials have no explicit long-range electrostatics. PET-MAD's energies favour large dipoles more than r²SCAN's do, so it probably exaggerates differences between layers. The slab's free faces can set its gap. The melt's height is fixed by an assumed volume for each oxide, which the added thickness mostly repeats.", "note": "This is one small glass. Its step scatters from glass to glass by 0.6 to 1.2 V, depending on the layer, so only the mean of many is a prediction. A state's shares are as the DFT code divides it among the atoms, and another division would give other shares.", "zero_of_the_shifts": "The blank only adds HfO₂ to HfO₂, which should shift nothing, yet its vacuum step lies 0.21 ± 0.05 V from that of the stack with no layer, for an unknown cause. So the zero of these shifts is unsure by about that much, and those from the blank were mostly more negative than the measured ones.", "threshold_shift_of_all_cells_V": {"mean": -0.455, "standard_error": 0.08, "cells": 128, "mean_from_the_stack_with_no_layer": -0.241}, "r2SCAN": {"vacuum_step_hafnia_less_silica_eV": -1.17, "slab_gap_eV": 4.173, "highest_filled_state_shares": {"O": 0.95, "Si": 0.03, "Hf": 0.01, "Ca": 0.02}, "lowest_empty_state_shares": {"O": 0.39, "Si": 0.0, "Hf": 0.61, "Ca": 0.0}, "threshold_shift_V": 0.506, "largest_force_left_eV_per_angstrom": 0.118, "dopants": {"Ca": {"effective_coordination_number": 4.58, "oxygen_bond_angstrom": 2.347, "share_of_its_oxygens_on_Si": 0.69, "share_of_its_oxygens_on_Hf": 0.62}}, "Si_O_Si_bridges": 41, "oxygens_on_one_Si": 14, "O_O_bonds": 0}, "structure_from_the_learned_potentials": {"cell_angstrom": [10.5, 10.5, 28.0], "elements": "O Si Si O Si Si O O O O O O O O Si Si O Si O O Si O Si O O O O O O O O O Si Si Si Si O Si O O O O O O O O O Si Si Si O O Si O Si Si Si O O Si O Si O O O O O O O O Si O O O O Hf O Hf Hf O O Hf O O Hf O O O O O O O O O Hf O O O O Hf Hf O Hf Hf Hf O O Hf O Hf O O Hf Hf Hf O Hf O Hf Hf O Hf O O O O O O O O O O O O Hf O O Hf O O Hf Hf O O O Ca Ca Ca O Ca O O", "tags": "00111101010010011110101010000111100000111001111110000100010111100000100121211221211121122222111212121221122221222221121211111112212111122221121211111111", "positions_angstrom": [[3.792, 8.636, 7.881], [7.759, 6.128, 6.148], [9.806, 1.175, 9.692], [7.541, 8.37, 11.095], [10.451, 8.797, 9.139], [1.65, 10.303, 11.117], [2.529, 9.743, 5.952], [3.95, 5.2, 10.044], [0.84, 8.974, 7.756], [9.72, 7.337, 9.252], [9.82, 1.981, 8.284], [0.315, 0.647, 6.264], [1.005, 8.902, 10.417], [5.934, 2.507, 5.858], [5.158, 8.145, 8.623], [4.489, 4.104, 13.216], [7.699, 4.057, 12.058], [3.137, 1.393, 9.232], [3.166, 4.725, 13.983], [5.305, 6.587, 8.24], [9.476, 10.228, 14.836], [7.894, 6.068, 7.759], [2.916, 4.105, 10.731], [7.062, 10.428, 5.812], [8.906, 2.212, 10.602], [6.581, 5.103, 5.7], [7.075, 1.338, 8.01], [5.059, 8.904, 5.575], [7.426, 7.683, 5.739], [5.107, 8.509, 10.189], [5.789, 9.462, 12.677], [6.478, 2.911, 9.942], [7.85, 3.462, 10.582], [0.003, 4.905, 6.287], [1.467, 10.311, 7.037], [2.9, 5.617, 6.081], [6.392, 8.9, 7.88], [5.436, 4.038, 6.166], [3.92, 3.48, 11.852], [8.127, 5.415, 14.924], [0.04, 1.008, 14.68], [0.161, 3.307, 6.134], [8.515, 2.015, 5.961], [5.26, 2.881, 13.996], [1.851, 9.838, 12.621], [0.584, 0.996, 10.703], [2.716, 2.893, 9.646], [10.04, 2.566, 14.934], [6.103, 1.438, 9.285], [7.073, 1.446, 6.392], [10.377, 5.223, 7.886], [4.625, 1.343, 8.59], [3.629, 8.592, 6.246], [8.614, 4.842, 9.915], [6.535, 8.962, 6.241], [9.963, 1.967, 6.664], [4.356, 5.309, 8.505], [2.68, 3.998, 16.419], [9.2, 5.596, 5.566], [2.3, 3.686, 14.883], [3.041, 0.338, 10.471], [6.263, 9.304, 11.109], [9.466, 10.109, 9.294], [1.372, 5.433, 5.613], [4.016, 4.548, 5.494], [2.956, 5.472, 7.707], [5.168, 4.098, 7.781], [2.117, 0.875, 8.111], [9.682, 2.855, 16.452], [3.246, 7.139, 5.674], [9.157, 5.873, 8.739], [8.827, 2.878, 13.955], [4.308, 7.404, 22.506], [6.152, 3.677, 16.134], [0.81, 10.218, 22.461], [6.176, 4.214, 18.064], [4.307, 9.617, 18.78], [0.81, 3.598, 20.971], [4.31, 8.85, 20.984], [0.767, 3.665, 18.842], [6.062, 5.013, 20.489], [7.403, 7.65, 17.092], [7.785, 8.872, 18.783], [5.646, 1.746, 17.698], [4.309, 3.597, 20.973], [7.909, 3.632, 18.831], [3.084, 1.288, 17.137], [6.061, 10.263, 20.499], [0.809, 4.964, 22.446], [7.807, 10.217, 22.46], [7.812, 4.964, 22.446], [2.56, 5.012, 20.49], [9.661, 9.728, 16.381], [5.692, 5.204, 13.214], [2.453, 10.359, 18.248], [7.807, 2.16, 22.502], [9.815, 8.988, 13.88], [7.807, 7.404, 22.504], [4.3, 3.95, 18.788], [6.058, 6.26, 22.076], [7.096, 3.939, 14.248], [4.307, 2.158, 22.504], [0.81, 8.851, 20.986], [9.593, 2.532, 18.357], [6.145, 0.005, 18.38], [2.56, 2.483, 20.689], [9.56, 7.737, 20.694], [7.809, 8.851, 20.985], [9.558, 10.264, 20.504], [2.437, 4.599, 18.313], [6.058, 7.737, 20.693], [2.558, 10.264, 20.502], [9.558, 6.258, 22.076], [9.558, 1.016, 22.085], [2.559, 6.259, 22.076], [0.773, 8.867, 18.779], [9.278, 7.017, 14.639], [0.809, 2.16, 22.5], [9.568, 9.978, 18.369], [6.058, 1.012, 22.083], [2.025, 6.397, 17.807], [4.563, 2.076, 15.964], [2.128, 9.248, 16.574], [6.304, 9.356, 16.733], [0.708, 3.655, 14.458], [4.808, 0.332, 15.101], [8.214, 0.973, 18.382], [9.558, 2.485, 20.69], [4.313, 10.216, 22.458], [7.401, 7.941, 14.991], [4.31, 4.963, 22.446], [6.38, 6.123, 17.662], [0.454, 0.963, 18.392], [2.846, 2.205, 14.646], [6.364, 9.696, 14.572], [9.56, 5.012, 20.488], [6.057, 2.484, 20.69], [7.808, 3.599, 20.971], [2.56, 7.738, 20.694], [0.792, 7.047, 15.001], [0.927, 7.681, 16.892], [2.559, 1.014, 22.084], [9.58, 6.396, 12.763], [0.809, 7.404, 22.505], [9.362, 7.183, 16.874], [0.928, 7.714, 12.568], [7.346, 6.403, 11.944], [2.397, 0.06, 14.7], [6.367, 0.307, 10.404], [10.187, 4.252, 12.322], [1.571, 4.733, 11.289], [7.972, 0.296, 14.606]]}, "structure_after_r2SCAN": {"cell_angstrom": [10.5, 10.5, 28.0], "elements": "O Si Si O Si Si O O O O O O O O Si Si O Si O O Si O Si O O O O O O O O O Si Si Si Si O Si O O O O O O O O O Si Si Si O O Si O Si Si Si O O Si O Si O O O O O O O O Si O O O O Hf O Hf Hf O O Hf O O Hf O O O O O O O O O Hf O O O O Hf Hf O Hf Hf Hf O O Hf O Hf O O Hf Hf Hf O Hf O Hf Hf O Hf O O O O O O O O O O O O Hf O O Hf O O Hf Hf O O O Ca Ca Ca O Ca O O", "tags": "00111101010010011110101010000111100000111001111110000100010111100000100121211221211121122222111212121221122221222221121211111112212111122221121211111111", "positions_angstrom": [[3.792, 8.636, 7.881], [7.759, 6.128, 6.148], [9.816, 1.161, 9.689], [7.55, 8.292, 10.966], [10.451, 8.789, 9.132], [1.664, 10.276, 11.107], [2.529, 9.743, 5.952], [3.988, 5.174, 10.046], [0.84, 8.974, 7.756], [9.733, 7.329, 9.246], [9.82, 1.981, 8.284], [0.315, 0.647, 6.264], [1.02, 8.894, 10.388], [5.934, 2.507, 5.858], [5.158, 8.145, 8.623], [4.558, 4.017, 13.196], [7.739, 4.038, 12.046], [3.139, 1.386, 9.233], [3.233, 4.602, 13.975], [5.305, 6.587, 8.24], [9.572, 10.086, 14.76], [7.894, 6.068, 7.759], [2.962, 4.079, 10.736], [7.062, 10.428, 5.812], [8.924, 2.2, 10.597], [6.581, 5.103, 5.7], [7.075, 1.338, 8.01], [5.059, 8.904, 5.575], [7.426, 7.683, 5.739], [5.083, 8.501, 10.186], [5.877, 9.327, 12.652], [6.484, 2.884, 9.957], [7.864, 3.451, 10.567], [0.003, 4.905, 6.287], [1.467, 10.311, 7.037], [2.9, 5.617, 6.081], [6.392, 8.9, 7.88], [5.436, 4.038, 6.166], [3.98, 3.42, 11.821], [8.231, 5.297, 14.87], [0.119, 0.87, 14.586], [0.161, 3.307, 6.134], [8.515, 2.015, 5.961], [5.33, 2.785, 13.951], [1.887, 9.767, 12.593], [0.589, 0.974, 10.712], [2.71, 2.884, 9.645], [10.113, 2.421, 14.849], [6.105, 1.417, 9.289], [7.073, 1.446, 6.392], [10.377, 5.223, 7.886], [4.625, 1.343, 8.59], [3.629, 8.592, 6.246], [8.624, 4.812, 9.885], [6.535, 8.962, 6.241], [9.963, 1.967, 6.664], [4.356, 5.309, 8.505], [2.756, 3.787, 16.367], [9.2, 5.596, 5.566], [2.374, 3.518, 14.825], [3.049, 0.331, 10.468], [6.293, 9.249, 11.064], [9.468, 10.101, 9.287], [1.372, 5.433, 5.613], [4.016, 4.548, 5.494], [2.956, 5.472, 7.707], [5.168, 4.098, 7.781], [2.117, 0.875, 8.111], [9.772, 2.677, 16.377], [3.246, 7.139, 5.674], [9.157, 5.873, 8.739], [8.9, 2.76, 13.876], [4.418, 7.189, 22.428], [6.266, 3.512, 16.094], [0.921, 10.003, 22.383], [6.289, 4.025, 18.026], [4.416, 9.435, 18.705], [0.92, 3.384, 20.893], [4.421, 8.635, 20.906], [0.875, 3.461, 18.767], [6.172, 4.798, 20.412], [7.506, 7.449, 17.003], [7.891, 8.653, 18.696], [5.754, 1.554, 17.634], [4.419, 3.383, 20.895], [8.022, 3.421, 18.762], [3.174, 1.105, 17.068], [6.172, 10.048, 20.422], [0.919, 4.749, 22.368], [7.918, 10.003, 22.382], [7.922, 4.75, 22.368], [2.67, 4.797, 20.412], [9.794, 9.563, 16.291], [5.742, 5.132, 13.228], [2.561, 10.165, 18.173], [7.917, 1.945, 22.424], [9.892, 8.852, 13.791], [7.917, 7.19, 22.427], [4.402, 3.748, 18.709], [6.169, 6.045, 21.998], [7.178, 3.828, 14.216], [4.418, 1.943, 22.426], [0.92, 8.637, 20.908], [9.705, 2.329, 18.281], [6.257, -0.187, 18.305], [2.67, 2.268, 20.611], [9.67, 7.522, 20.616], [7.92, 8.636, 20.907], [9.668, 10.049, 20.426], [2.542, 4.401, 18.257], [6.169, 7.522, 20.615], [2.669, 10.05, 20.424], [9.669, 6.044, 21.998], [9.668, 0.802, 22.007], [2.669, 6.045, 21.998], [0.88, 8.655, 18.696], [9.409, 6.89, 14.577], [0.92, 1.945, 22.423], [9.67, 9.768, 18.288], [6.169, 0.798, 22.005], [2.154, 6.198, 17.73], [4.658, 1.934, 15.923], [2.268, 9.055, 16.506], [6.386, 9.151, 16.662], [0.788, 3.505, 14.383], [4.919, 0.206, 15.052], [8.324, 0.76, 18.302], [9.669, 2.27, 20.613], [4.424, 10.001, 22.38], [7.512, 7.792, 14.897], [4.421, 4.749, 22.368], [6.497, 5.93, 17.597], [0.554, 0.754, 18.325], [2.934, 2.048, 14.563], [6.467, 9.554, 14.546], [9.67, 4.797, 20.411], [6.168, 2.27, 20.612], [7.918, 3.384, 20.894], [2.67, 7.523, 20.616], [0.913, 6.908, 14.918], [1.064, 7.495, 16.827], [2.67, 0.8, 22.006], [9.653, 6.304, 12.695], [0.92, 7.189, 22.427], [9.483, 7.042, 16.816], [1.018, 7.605, 12.479], [7.374, 6.41, 12.033], [2.517, -0.091, 14.664], [6.379, 0.272, 10.398], [10.234, 4.16, 12.262], [1.638, 4.73, 11.316], [8.061, 0.161, 14.579]]}, "run_times": ["melt and quench of 2 cells with the learned potential PET-MAD, 64 runs (152 atoms): 1,801 to 5,402 s each on 4 vCPUs (AMD EPYC, Intel Xeon).", "r²SCAN relaxation, 128 runs (152 atoms): 85 to 883 s each on 16 vCPUs (AMD EPYC, Intel Xeon).", "HSE06 single point, 4 runs (152 atoms): 352 to 643 s each on 16 vCPUs (AMD EPYC, Intel Xeon)."]}